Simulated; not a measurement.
{"formula": "ZrTiCr4", "space_group": "P-3m1", "property": "orbital make-up of the electronic states", "method": {"name": "r²SCAN, with Löwdin's projections of the states", "program": "our DFT code", "known_error": "In our tests on 61 crystals, our DFT code and VASP agreed within 0.05 eV on a centre and 1 point on a share nine times in ten, but another choice of orbitals often changes a share by 10 to 60% of itself, and typically moves a centre by 0.1 eV, or by 0.3 for an early metal's d and 0.7 for a metal's p."}, "notes": ["Our DFT code projects the states on free atoms' orbitals, made orthogonal by Löwdin's method, and our own script averages over energy, so counts and shares are approximate.", "A shell's centre is the mean energy of the middle 80% of its filled states, over all its element's atoms, and its marks are the means around their 10% and 90% points. Its count includes its share of the bonds, so a formally empty shell has one too.", "Energies are from the Fermi level, and states are counted down to −17 eV. A shell may have gaps between its marks, so its centre is a mean and needn't be a level. Weight in a distant band can pull a mark far out, and the centre too.", "Densities of states are of both spins, and are converged to about 5%, except beside narrow peaks and in dips. Those at the Fermi level are averaged over about 0.1 eV, so beside a steep edge they take in its tail.", "The rest of the states lies in shells that aren't named, such as most elements' outer s, or in no orbital, as between the atoms. Most metals' empty p shells aren't projected on, so their neighbours' counts and shares take in part of that weight.", "The remaining notes are on the crystal's structure and ground state.", "r²SCAN puts the magnetic metals Cr, Fe and Co too low in energy beside many of their compounds, so one that has been made can seem unstable, most of all where that element is among its competing phases.", "r²SCAN can give a metal moments that are too large, or that the real one lacks, and can choose the wrong order."], "caution": "The crystal's structure or ground state is in some doubt; see the notes after the results.", "structure": {"cell": {"a": 5.006, "c": 7.984}, "sites": [["Zr", "2d", "1/3", "2/3", 0.0658], ["Ti", "2d", "1/3", "2/3", 0.4436], ["Cr", "1a", 0, 0, 0], ["Cr", "1b", 0, 0, 0.5], ["Cr", "6i", 0.1699, 0.8301, 0.7383]], "relaxed_in": "r²SCAN", "starting_structure": "a calculated one from the Materials Project"}, "values": {"filled_shells": {"Zr 4d": {"electrons_per_atom": 3.1, "centre_eV": -1.71, "lower_mark_eV": -3.5, "upper_mark_eV": -0.4}, "Ti 3d": {"electrons_per_atom": 2.8, "centre_eV": -1.41, "lower_mark_eV": -3.2, "upper_mark_eV": -0.4}, "Cr 3d": {"electrons_per_atom": 5.2, "centre_eV": -1.74, "lower_mark_eV": -3.2, "upper_mark_eV": -0.5}}, "states_at_the_fermi_level_per_eV_per_atom": 0.63, "mean_states_per_eV_per_atom_in_ranges_from_the_fermi_level": {"−1.5 to 0 eV": 1.46, "−0.3 to 0 eV": 0.87, "0 to 0.3 eV": 0.59, "0 to 1.5 eV": 1.11}, "shares_at_the_fermi_level_percent": {"Cr 3d": 67, "Ti 3d": 12, "Zr 4d": 9, "the rest": 13}, "states_at_the_fermi_level_per_eV_per_atom_of_its_element": {"Zr 4d": 0.32, "Ti 3d": 0.44, "Cr 3d": 0.63}}, "ground_state": {"method": "r²SCAN", "program": "our DFT code", "energy_above_hull_meV_per_atom": 153, "magnetic_order": "antiferromagnetic"}, "notes_on_the_results": {"notes": ["Within 1.5 eV of the Fermi level the density of states, per eV and atom and averaged over about 0.1 eV, is highest (1.83) at −1.15 eV. It stays above half of that from −2.28 to −0.18 eV, which reaches beyond those 1.5 eV. Within 1.5 eV of the Fermi level it is lowest (0.59) at +0.15 eV.", "The remaining notes are on the crystal's structure and ground state.", "Another structure of this formula, one from the Materials Project in space group F-43m, lies 11 meV per atom below the crystal.", "In its magnetic order, a distortion strains the crystal by up to 0.6%, which is averaged out in the structure that is given."]}, "run_times": {"this_property": ["Our DFT code, r²SCAN single point with density of states (24 atoms, 140 k-points, 936-point k-mesh for the density of states, spin-polarised): 17 min on 16 vCPUs (Intel Xeon)."]}}